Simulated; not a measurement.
{"formula": "TaNb4Al", "space_group": "C2/m", "property": "Bader charges", "method": {"name": "r²SCAN, with Bader's analysis of the density", "program": "our DFT code", "known_error": "In our tests on over 100 crystals, our DFT code's and VASP's mean charges of an element differed by 0.01 e in the median, and by about 0.3 e at most, in perchlorates, where our DFT code's match a calculation with all the electrons."}, "notes": ["A Bader charge is not an oxidation state: in a salt it's usually smaller, and in an alloy it also counts how the atoms share the space.", "Our own script averages the atoms' charges, and gives any maximum of the density on a bond between two like atoms of a non-metal or metalloid to those atoms.", "Electrons between the atoms, as in an electride, count as an atom's unless the density has a maximum there.", "The values leave out spin–orbit coupling."], "values": {"mean_charges_e": {"Ta": -0.1, "Nb": 0.08, "Al": -0.23}, "mean_basin_volumes_Å3": {"Ta": 19.0, "Nb": 18.0, "Al": 15.9}}, "structure": {"cell": {"a": 10.276, "b": 3.485, "c": 6.164, "beta": 104.71}, "sites": [["Ta", "2a", 0, 0, 0], ["Nb", "4i", 0.3325, 0, 0.6724], ["Nb", "4i", 0.3368, 0, 0.177], ["Al", "2c", 0, 0, 0.5]], "relaxed_in": "r²SCAN", "starting_structure": "a calculated one from the Alexandria database"}, "ground_state": {"method": "r²SCAN", "program": "our DFT code", "energy_above_hull_meV_per_atom": 98, "magnetic_order": "none"}, "run_times": {"this_property": ["Our DFT code, r²SCAN single point with Bader charges (6 atoms, 784 k-points): 58 s on 4 vCPUs (Intel Xeon)."]}}